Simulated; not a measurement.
{"formula": "YGaAl", "space_group": "C2/m", "property": "plasma frequency and Fermi velocity", "method": {"name": "r²SCAN", "program": "The DFT code and BoltzTraP2 26.3.1", "known_error": "In our tests on 28 metals, its plasma frequencies missed the measured ones by 13% in the median and were mostly too high, most of all in the magnets Fe and FeSn, at 1.7 and 2.6 times the measured."}, "notes": ["BoltzTraP2 interpolated the bands from 1224 irreducible k-points. The sums over the Fermi surface are at 300 K, without spin–orbit coupling. The plasma frequency is Drude's, unscreened. All electrons are taken to have one mean free path λ, which isn't calculated. Correlations that make electrons heavier are left out."], "caution": "The crystal's structure or ground state is in some doubt; see the notes after the results.", "values": {"plasma_frequency_eV": 3.8, "rms_fermi_velocity_1e5_m_per_s": 4.77, "resistivity_times_mean_free_path_1e-16_ohm_m2": 17.1, "lowest_plasma_frequency_eV": 3.41, "highest_plasma_frequency_eV": 4.43, "resistivity_times_mean_free_path_along_best_axis_1e-16_ohm_m2": 11.9, "resistivity_times_mean_free_path_along_worst_axis_1e-16_ohm_m2": 22.7}, "structure": {"cell": {"a": 10.636, "b": 4.262, "c": 7.055, "beta": 129.62}, "sites": [["Y", "4i", 0.0604, 0, 0.314], ["Ga", "4i", 0.338, 0, 0.2924], ["Al", "4i", 0.3362, 0, 0.901]], "relaxed_in": "r²SCAN", "starting_structure": "a calculated one from the Alexandria database"}, "ground_state": {"method": "r²SCAN", "program": "dft", "energy_above_hull_meV_per_atom": 34, "magnetic_order": "none"}, "notes_on_the_results": {"notes": ["The plasma frequency is 4.43 eV at 2° from c, 3.46 at 2° from the normal to the bc plane and 3.41 along b, with a root mean square of 3.80. On their own k-mesh, these sums have 0.50 states per eV and atom at the Fermi level.", "The resistivity times λ is 11.9 × 10⁻¹⁶ Ω m² at 3° from c, 21.0 along b and 22.7 at 3° from the normal to the bc plane, with a harmonic mean of 17.1.", "The remaining notes are on the crystal's structure and ground state.", "Another structure of this formula, one built by analogy with a form of TmGaAl, in space group P-6m2, lies 15 meV per atom below the crystal."]}, "run_times": {"this_property": ["r²SCAN single point with band energies (6 atoms, 360 k-points, bands at 176 k-points): 20 s on 4 vCPUs (AMD EPYC).", "r²SCAN single point with band energies, 4 runs (6 atoms, 360 k-points): from 8 s (bands at 320 k-points) to 15 s (bands at 1,224 k-points) on 16 vCPUs (AMD EPYC), summing to 43 s.", "BoltzTraP2, band interpolation and Boltzmann transport, 3 runs (6 atoms): from 3 s (4 bands, 176 irreducible k-points) to 12 s (5 bands, 1,224 irreducible k-points) on 4 vCPUs (AMD EPYC), summing to 19 s.", "Together these used 14 vCPU-minutes."]}}